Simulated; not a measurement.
{"formula": "Tl2MnBr4Cl2", "space_group": "I4/mmm", "property": "refractive index and optical absorption", "method": {"name": "r²SCAN+U+rVV10 by independent particles, moved to HSE06's gap, without excitons, local fields, phonons or spin–orbit coupling", "program": "dft", "known_error": "We have no test on magnets, and in our tests on 54 other crystals with direct gaps over 1.2 eV, it missed the refractive index measured below the gap by 3% on average."}, "notes": ["HSE06 can hold up moments and open a false gap in a compound that is really a metal, as many with one d electron or a mixed valence are.", "The onsets share the error of HSE06's gap. In our tests on 44 magnetic insulators of 3d metals, HSE06 missed the measured gap, mostly an edge of absorption, by 0.7 eV on average, and was usually too wide.", "The remaining notes are on the crystal's structure and ground state.", "In our tests on five chlorides and bromides, the gap in r²SCAN with a U was up to 1.5 eV too narrow.", "r²SCAN+U+rVV10 can choose the wrong magnetic order, or give one to a crystal that really has none."], "caution": "Some of these results are doubtful; see the notes after them.", "structure": {"cell": {"a": 7.131, "c": 9.758}, "sites": [["Tl", "4d", 0, 0.5, 0.25], ["Mn", "2a", 0, 0, 0], ["Br", "8h", 0.2448, 0.2448, 0], ["Cl", "4e", 0, 0, 0.2332]], "relaxed_in": "r²SCAN+U+rVV10 (U = 1.7 eV on Mn)", "starting_structure": "a calculated one from the Alexandria database"}, "values": {"refractive_index_at_long_wavelengths": 2.46, "electronic_permittivity": 6.04, "refractive_index_at_589_nm": 3.15, "refractive_index_at_589_nm_by_polarisation": {"across c": 3.39, "along c": 2.7}, "birefringence_at_long_wavelengths": 0.199, "birefringence_at_589_nm": 1.018, "abbe_number": null, "onset_of_direct_absorption_at_1_per_μm_eV": 1.41, "onset_above_band_gap_eV": 0.33, "onset_of_direct_absorption_at_10_per_μm_eV": 1.89, "direct_absorption_at_589_nm_per_μm": 28, "efficiency_of_an_ideal_solar_cell_0.5_μm_thick_by_direct_absorption_percent": 23.6}, "ground_state": {"method": "r²SCAN+U+rVV10", "program": "dft", "energy_above_hull_meV_per_atom": 84, "magnetic_order": "antiferromagnetic"}, "notes_on_the_results": {"notes": ["Every transition is moved up by 0.67 eV, which makes the least direct gap 1.08 eV, as in HSE06. That is also its band gap.", "The transition across r²SCAN+U+rVV10's least direct gap is forbidden or nearly so: its Kane energy 2|p|²/m is under 0.01 eV. The first transition at that point whose mean Kane energy is 1 eV or more lies 2.45 eV higher.", "Direct absorption that is under 1 per μm, but can still matter in a thick piece, begins at the least direct gap of 1.08 eV.", "Some polarisation reaches 1 per μm at 1.35 eV, and at 1.72 eV all of them do, a spread of 0.37 eV. By axis, it is first reached at 1.36 eV across c and 1.72 eV along c.", "Up to 8 eV, the mean ε₂, smoothed by 0.1 eV, has peaks of 6.6 at 2.2 eV, 6.3 at 4.4 eV and 6.7 at 6.6 eV.", "Light of 589 nm lies above the direct gap, so the index there is the real part of a complex one, which we haven't tested and which can change fast with the wavelength. The mean index doesn't rise from 656 nm to 486, where it is 3.25 and 1.99, so it has no Abbe number.", "Sunlight (AM1.5G) offers 44.6 mA/cm² above the band gap of 1.08 eV, of which a film 500 nm thick on a mirror, with no reflection at its front, absorbs 32.9. With only the radiative loss of a perfect absorber with that gap, a film's efficiency would be 23.6%. That is as uncertain as the absorption near the edge.", "The shift exceeds the gap that it corrects, so the strength of the absorption near the edge is uncertain. Where that absorption is strong, the index is uncertain too, even at long wavelengths. In a magnet one shift for all transitions is crude, and those within an ion's own shell, which colour many such crystals, are missing. Its magnetic order, with its orbitals, has less symmetry than the given structure, and so adds to any difference between polarisations. Domains, or warmth, would average that part out. If p, d or f levels of Tl form a band edge, spin–orbit coupling mixes them, which can brighten a weak or forbidden transition, though not one that parity forbids, and can shrink the spread between polarisations.", "The order of its spins splits polarisations that the given structure makes alike, so the spread of the onsets is unsure, and the birefringence may owe something to that order."]}, "run_times": {"this_property": ["HSE06 single point with band energies (18 atoms, 16 k-points, bands at 3 k-points, spin-polarised): 42 s on 16 vCPUs (Intel Xeon).", "r²SCAN+U+rVV10 single point with independent-particle optics (18 atoms, 192 k-points, 96-point k-mesh for the optics, 182 bands, k·p interpolation between the k-points, spin-polarised): 79 s on 16 vCPUs (AMD EPYC).", "r²SCAN+U+rVV10 single point with independent-particle optics (18 atoms, 192 k-points, 1 k-point for the optics, 34 empty bands, spin-polarised): 50 s on 16 vCPUs (AMD EPYC).", "Together these used 46 vCPU-minutes."]}}